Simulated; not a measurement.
{"formula": "K4Si23", "space_group": "Pm-3n", "property": "relaxed structure and ground state", "method": {"name": "PBE0", "program": "dft", "in_general": "The crystal is relaxed with density functional theory in a plane-wave PAW code, using PBE0, a hybrid functional with a quarter of exact exchange, with spin. DFT starts from a learned potential's guess (PET-MAD or PET-OMat) where that lies near the starting structure, and from the starting structure too where the guess goes far. A few collinear magnetic orders are tried wherever a moment survives, and the relaxation keeps the starting symmetry unless such an order lowers it. All this is at 0 K, for perfectly ordered crystals, without zero-point energy, spin–orbit coupling, a Hubbard U or long-range dispersion forces. Here r²SCAN relaxes each crystal first and searches its magnetic orders. PBE0 then relaxes it again on a coarser k-mesh, and its energy is corrected to the usual mesh by the change that r²SCAN shows between the two. In HSE06, where we tested it, that leaves an error of about 2 meV per atom in an insulator, and up to 20 in a metal. Where both functionals give a crystal no moments and a gap of over 0.15 eV, and r²SCAN shows that the coarser mesh displaces its structure, that is corrected in the same way."}, "notes": ["PBE0 began from r²SCAN's result, and ran on a coarser k-mesh. Its energy is corrected to the usual mesh by the change that r²SCAN shows between the two, which in a metal leaves it uncertain by 5 to 20 meV per atom."], "structure": {"cell": {"a": 10.273}, "sites": [["K", "2a", 0, 0, 0], ["K", "6c", 0.25, 0, 0.5], ["Si", "6d", 0.25, 0.5, 0], ["Si", "16i", 0.185, 0.185, 0.185], ["Si", "24k", 0, 0.1184, 0.3066]], "relaxed_in": "PBE0", "starting_structure": "a calculated one from the Materials Project", "before_relaxation": {"space_group": "Pm-3n", "cell": {"a": 10.285}, "sites": [["K", "2a", 0, 0, 0], ["K", "6c", 0.25, 0, 0.5], ["Si", "6d", 0.25, 0.5, 0], ["Si", "16i", 0.185, 0.185, 0.185], ["Si", "24k", 0, 0.1184, 0.3066]]}}, "values": {"volume_Å3_per_atom": 20.08, "density_g_per_cm3": 2.46, "formation_energy_eV_per_atom": 0.025, "band_gap_eV": 0.0, "magnetic_order": "none"}, "notes_on_the_results": {"notes": ["Relaxed K₄Si₂₃: space group Pm-3n, 54 atoms in the primitive cell, 20.08 Å³ per atom, 2.46 g/cm³", "Neighbours: K1 has 20 Si (8 at 3.29 and 12 at 3.38 Å). K2 has 24 Si at 3.47 to 3.96 Å. Si1 has 4 Si at 2.40 Å and 4 K at 3.63 Å. Si2 has 4 Si (1 at 2.31 and 3 at 2.37 Å) and 4 K (1 at 3.29 and 3 at 3.81 Å) [12 more Si at 3.80 to 3.86 Å]. Si3 has 4 Si (2 at 2.37, 1 at 2.40 and 1 at 2.43 Å) and 4 K (1 at 3.38, 2 at 3.47 and 1 at 3.96 Å) [10 more Si at 3.82 to 3.90 Å].", "Formation energy: 0.025 eV per atom, from bcc K (space group Im-3m) and Si (space group Fd-3m).", "Magnetism: no moments.", "r²SCAN had relaxed the crystal to 20.20 Å³ per atom.", "Band gap (PBE0): none, so it is a metal."]}, "run_times": {"this_calculation": ["The learned potential PET-MAD, first guess at the structure, which DFT may not use (54 atoms): 16 s on 4 vCPUs (Intel Xeon).", "r²SCAN single point, 4 runs (54 atoms): from 13 s (5×5×5 k-mesh) to 16 s (3×3×3 k-mesh) on 16 vCPUs, summing to 56 s.", "r²SCAN relaxation (54 atoms, 54 k-points, 4 steps): 15 s on 16 vCPUs (AMD EPYC).", "PBE0 relaxation (54 atoms, 3×3×3 k-mesh, 3 steps): 5.9 min on 32 vCPUs (AMD EPYC).", "Together these used 3.5 vCPU-hours."]}}